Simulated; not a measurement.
{"material": "amorphous Sn₆₀Al₄₀ oxide", "nominal_atomic_percent": {"Al": 14.29, "O": 64.29, "Sn": 21.43}, "how_its_cells_were_made": "The learned potential PET-MAD-S 1.6 cooled 6 melts of about 98 atoms (starting temperature 3200 to 3700 K) at 70 to 81 K/ps, with its pressure corrected to DFT's, to 45% of their starting temperature, and then to 300 K in a few ps. VASP, in r²SCAN+rVV10 without spin, then relaxed each glass's atoms and volume at 0 K. Springs kept the hot anions from pairing. So fast a quench leaves more disorder than a real glass has, and the composition may really crystallise or unmix.", "cell": "Number 1 of 6. One cell's values scatter about the glass's.", "atoms_in_the_cell": {"Al": 14, "O": 63, "Sn": 21}, "structure": {"method": "A learned potential's quench, last relaxed in r²SCAN+rVV10 by our DFT code.", "cubic_cell_side_angstrom": 10.515, "positions_angstrom": {"Al": [[9.31, 5.53, 7.78], [3.33, 7.1, 4.56], [2.27, 3.62, 5.59], [8.2, 1.39, 5.65], [10.47, 0.36, 6.97], [1.11, 6.63, 2.36], [0.92, 7.97, 10.38], [4.64, 4.9, 2.43], [7.59, 7.13, 9.31], [6.59, 6.01, 4.86], [0.72, 1.73, 4.33], [4.47, 1.99, 2.28], [7.27, 3.67, 3.33], [8.22, 7.69, 3.01]], "O": [[7.93, 6.68, 1.58], [0.55, 6.3, 0.68], [6.97, 8.98, 2.38], [3.51, 3.51, 2.56], [9.94, 1.23, 5.49], [8.61, 5.69, 9.56], [1.87, 9.55, 9.87], [9.71, 8.34, 10.43], [0.57, 3.47, 5.03], [8.64, 3.9, 2.13], [2.36, 3.02, 7.34], [4.19, 8.44, 8.45], [1.62, 7.29, 4.0], [4.92, 2.85, 6.25], [8.01, 0.8, 1.86], [0.5, 4.93, 8.25], [8.42, 4.1, 7.36], [6.62, 0.86, 9.61], [8.13, 4.79, 4.54], [10.48, 3.68, 0.3], [2.54, 1.99, 4.87], [3.69, 6.34, 2.8], [0.41, 2.14, 2.58], [7.56, 2.13, 4.22], [2.99, 0.85, 2.21], [1.67, 0.21, 7.16], [10.32, 1.89, 8.15], [3.94, 0.52, 8.71], [2.57, 4.22, 10.21], [9.89, 6.77, 3.3], [1.66, 8.24, 1.62], [4.01, 10.34, 5.96], [5.09, 0.88, 3.54], [7.62, 10.27, 5.21], [3.39, 6.91, 0.09], [6.37, 8.8, 7.34], [1.0, 4.88, 2.76], [5.93, 4.9, 3.61], [9.38, 9.16, 2.85], [5.44, 3.71, 8.91], [8.46, 7.18, 7.72], [2.65, 7.83, 6.27], [9.52, 0.62, 10.45], [3.8, 8.73, 3.52], [1.29, 10.46, 4.13], [4.44, 1.9, 0.5], [2.61, 5.31, 5.44], [10.16, 9.03, 5.95], [7.67, 7.47, 4.72], [10.34, 6.08, 6.18], [1.22, 7.57, 8.55], [4.53, 9.6, 0.52], [7.17, 8.73, 10.02], [8.06, 2.9, 10.2], [7.36, 1.8, 7.14], [8.94, 10.26, 7.69], [5.01, 7.05, 5.19], [5.3, 4.77, 0.79], [6.29, 5.52, 6.53], [5.93, 6.53, 9.03], [6.15, 2.77, 2.13], [3.59, 5.79, 7.87], [1.64, 1.89, 0.01]], "Sn": [[6.11, 2.86, 0.08], [3.02, 0.47, 0.16], [8.52, 9.54, 0.85], [1.75, 3.46, 1.49], [1.7, 6.19, 7.11], [8.19, 8.69, 6.43], [4.26, 5.39, 9.72], [10.09, 5.09, 4.46], [3.31, 0.05, 4.11], [1.13, 3.2, 9.0], [8.46, 1.37, 8.83], [5.1, 7.09, 7.2], [3.66, 1.48, 6.94], [2.42, 9.09, 7.92], [6.93, 0.21, 3.41], [9.36, 2.19, 1.24], [9.29, 5.42, 0.85], [6.5, 3.68, 7.19], [0.32, 8.75, 4.13], [5.6, 9.69, 9.16], [3.7, 8.07, 1.62]]}}, "density": {"method": "The volume that VASP's r²SCAN+rVV10 gave after the learned potential's quench.", "known_error": "It was 4% from the measured density (root mean square) in 45 oxide glasses and dense films.", "g_per_cm3": 5.54}, "thermal_conductivity": {"method": "Calculated by the harmonic theory of Allen and Feldman, in r²SCAN+rVV10 without spin, by our plane-wave PAW DFT code. That relaxed the cell's atoms again at its volume, to 0.003 eV/Å, and found its force constants by perturbation theory, at 500 eV and Γ. They were interpolated to 4×4×4 wavevectors, with the long-ranged forces of the Born charges. A mode's diffusivity sums its couplings to the others by the heat flux, and we gave that sum's delta function a Gaussian's standard deviation of 1.3 meV, which is four spacings of the lower half of the modes. The modes have Bose–Einstein statistics, and the structure is frozen at every temperature. Anharmonicity, the long free paths of sound waves, any electrons' heat and a film's interfaces are left out.", "known_error": "It usually reads low, and it failed its check on films. For about 55 bulk oxide glasses at room temperature, it gave a median 0.8 of the measured value, and 0.65 to 1.1 for eight in ten. About a quarter of those were measured as diffusivities, which we multiplied by our own heat capacities. For 19 oxide and nitride films the median was 0.8 too, but that range was 0.5 to 1.6, and it predicted the changes between one laboratory's films no better than assuming none. In–Zn and In–Ga–Zn oxides read 0.45 to 0.75, and no oxide of Hf or Zr could be checked. Other temperatures are nearly unchecked, and the cold values can be much lower still, as Si₃N₄'s was at 100 K.", "at_300_k_w_per_m_k": 0.843, "along_x_y_and_z_at_300_k_w_per_m_k": [0.838, 0.868, 0.824], "by_temperature_w_per_m_k": {"100 K": 0.403, "150 K": 0.567, "200 K": 0.688, "250 K": 0.778, "300 K": 0.843, "400 K": 0.927, "500 K": 0.974, "600 K": 1.0}}, "dielectric_response": {"method": "Perturbation theory in r²SCAN+rVV10 by our DFT code, on a shifted 2×2×2 mesh, with the ions' part from the harmonic modes at Γ. One soft mode can dominate that part in a cell.", "known_error": "These weren't themselves checked against measurements. In 356 oxide cells both constants were a median 2% above those of a method in VASP, whose static constant erred by about 25% against measured oxides. That one was 1.6 to 1.8 times too high for five of nine films with much La or Zr, and only 0.4 to 0.6 of the four highest measured constants, those of Nb₂O₅, SrTa₂O₆, LaLuO₃ and a bismuth borate.", "electronic_dielectric_constant": 3.74, "static_dielectric_constant": 12.3, "mean_born_charges_e": {"Al": 2.96, "O": -1.99, "Sn": 4.01}}, "run_times": ["r²SCAN+rVV10 relaxation, perturbation theory with a field and Allen–Feldman sums in our DFT code (98 atoms): 368 s on 16 vCPUs (AMD EPYC)."]}